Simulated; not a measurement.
{"material": "amorphous SiO₂/largely crystalline HfO₂ with an oxide layer of Te", "family": "dipole layers between amorphous silica and largely crystalline hafnia", "design": {"dopant": "Te", "codopant": null, "share": 50}, "added_cations_1e14_per_cm2": {"Te": 7.26}, "method": "Learned potentials made this structure. NEP89 quenched the two films, and PET-MAD relaxed them, and then, with every mass set to 25 u, melted the middle of the stack at 5000 K, held it at 3200 K for 4.5 ps, cooled it to 1400 K in 9 ps and then to 100 K, and relaxed it. r²SCAN at 500 eV (PAW, Γ point, dipole correction) then relaxed it for up to 12 steps, towards 0.12 eV/Å. Atoms tagged 0 stayed where the potentials put them, and those tagged 2 moved as one body. The undoped stacks' and crystalline oxides' values were calculated beforehand in the DFT code, with the same PAW files. A threshold shift is the vacuum step of a blank, which is the same stack with a layer of HfO₂, less this stack's.", "check_against_measurements": "This method missed its check: for six elements, differences between mean shifts were 0.32 V off, where 0.25 was allowed and predicting no change gives 0.44. That supports a large change's direction, and not its size. The other quantities are unchecked. No measured shift was compared for Te.", "limits": "There is no silicon channel, gate metal or fixed charge, and the layer was put at the interface by hand. The potentials have no explicit long-range electrostatics. PET-MAD's energies favour large dipoles more than r²SCAN's do, so it probably exaggerates differences between layers. The slab's free faces can set its gap. The melt's height is fixed by an assumed volume for each oxide, which the added thickness mostly repeats.", "note": "This is one small glass. Its step scatters from glass to glass by 0.6 to 1.2 V, depending on the layer, so only the mean of many is a prediction. A state's shares are as the DFT code divides it among the atoms, and another division would give other shares.", "zero_of_the_shifts": "The blank only adds HfO₂ to HfO₂, which should shift nothing, yet its vacuum step lies 0.26 ± 0.05 V from that of the stack with no layer, for an unknown cause. So the zero of these shifts is unsure by about that much, and those from the blank were mostly more negative than the measured ones.", "threshold_shift_of_all_cells_V": {"mean": -0.907, "standard_error": 0.072, "cells": 128, "mean_from_the_stack_with_no_layer": -0.642}, "r2SCAN": {"vacuum_step_hafnia_less_silica_eV": -0.247, "slab_gap_eV": 2.669, "highest_filled_state_shares": {"O": 0.96, "Si": 0.0, "Hf": 0.04, "Te": 0.0}, "lowest_empty_state_shares": {"O": 0.43, "Si": 0.01, "Hf": 0.05, "Te": 0.51}, "threshold_shift_V": -1.346, "largest_force_left_eV_per_angstrom": 0.743, "dopants": {"Te": {"effective_coordination_number": 3.5, "oxygen_bond_angstrom": 1.936, "share_of_its_oxygens_on_Si": 0.04, "share_of_its_oxygens_on_Hf": 0.79}}, "Si_O_Si_bridges": 44, "oxygens_on_one_Si": 8, "O_O_bonds": 0}, "structure_from_the_learned_potentials": {"cell_angstrom": [10.5, 10.5, 30.0], "elements": "O O O Si O Si O Si O O O Si Si O Si O Si O O Si O O O Si Si O O O Si Si O Si O Si O Si O Si O Si O O Si O Si O O O O Si O O O O O O O O O O Si O Si O Si O O O O O Si O O O O O Hf O Hf Hf Hf Hf O O O O Hf O O Hf O O Hf O O Hf O O Hf O O O Hf O O O O Hf O Hf Hf O O O Hf O Hf O Hf O Hf O O Hf O O O O O O O O O O Hf Hf O Hf O Hf O O Hf O Te Te O O Te O O Te O Te O Te O O O O O O Te Te O O O O", "tags": "000101100101110000010110110111000110101010011011010010101100001101010001111121112211212122222212221121112121221222111212111222212112112122122112111111111111111111111111", "positions_angstrom": [[5.747, 2.725, 7.598], [1.735, 3.892, 5.629], [0.318, 4.396, 7.775], [6.277, 3.069, 9.067], [6.294, 5.914, 7.458], [5.025, 3.957, 11.532], [1.786, 4.045, 10.006], [0.259, 4.372, 6.148], [9.318, 0.576, 5.367], [9.326, 3.647, 12.515], [5.131, 6.697, 5.362], [7.666, 8.366, 17.662], [0.677, 4.961, 9.234], [1.315, 2.565, 12.19], [8.843, 1.992, 6.027], [10.344, 5.91, 5.745], [7.461, 5.685, 8.56], [9.013, 8.357, 6.007], [1.593, 8.544, 7.731], [6.604, 9.108, 11.005], [6.5, 4.325, 5.407], [5.624, 8.871, 9.734], [10.256, 10.159, 12.226], [5.953, 2.95, 6.008], [1.477, 8.053, 9.251], [8.653, 6.125, 12.111], [3.918, 0.04, 8.594], [9.83, 4.917, 10.149], [9.783, 4.974, 11.782], [4.214, 8.945, 8.955], [9.634, 3.344, 5.538], [9.035, 6.769, 6.209], [1.346, 0.962, 8.4], [1.899, 3.958, 11.64], [5.611, 2.568, 12.164], [6.416, 5.857, 5.828], [0.262, 8.736, 10.081], [2.049, 9.017, 6.249], [6.72, 1.777, 9.932], [10.226, 0.905, 8.43], [7.168, 6.426, 9.947], [4.352, 7.884, 7.7], [3.193, 3.701, 6.357], [1.26, 6.467, 9.21], [7.125, 6.344, 11.561], [0.735, 9.336, 5.391], [2.944, 8.437, 9.891], [6.016, 5.197, 11.997], [9.304, 1.963, 7.596], [6.648, 1.445, 11.541], [8.743, 6.346, 7.782], [9.842, 10.011, 7.704], [0.897, 5.209, 12.191], [4.4, 3.028, 5.444], [8.182, 9.277, 10.606], [3.531, 5.275, 6.838], [5.103, 3.834, 9.919], [3.49, 4.21, 12.037], [7.236, 1.981, 5.692], [2.794, 10.474, 6.356], [9.833, 9.723, 6.104], [7.792, 6.409, 5.254], [9.715, 9.802, 10.744], [6.026, 10.441, 11.735], [3.943, 6.858, 6.464], [9.805, 0.774, 9.987], [7.516, 4.09, 8.877], [5.051, 6.54, 16.318], [2.828, 7.73, 5.651], [3.059, 2.506, 7.479], [2.815, 0.906, 7.709], [3.433, 0.505, 15.944], [2.772, 5.867, 17.856], [2.259, 2.869, 21.16], [2.162, 3.054, 18.831], [1.056, 1.646, 16.763], [0.53, 5.638, 24.316], [9.928, 1.468, 14.61], [0.473, 2.214, 20.288], [0.587, 8.154, 16.692], [2.281, 8.302, 23.211], [7.529, 5.639, 24.316], [7.466, 2.086, 18.789], [2.498, 8.566, 16.363], [7.53, 6.891, 22.732], [1.443, 0.535, 19.393], [9.279, 8.302, 23.214], [5.911, 8.197, 21.016], [7.528, 4.167, 22.928], [5.776, 3.051, 23.218], [0.528, 9.417, 22.928], [9.278, 4.491, 24.743], [7.531, 0.386, 24.322], [7.527, 1.64, 22.74], [4.466, 2.034, 18.848], [0.529, 0.385, 24.322], [5.784, 9.739, 24.743], [2.279, 4.488, 24.746], [0.289, 9.313, 20.123], [6.058, 4.539, 18.607], [7.532, 9.42, 22.925], [10.494, 6.254, 16.766], [7.756, 7.399, 20.413], [5.911, 2.82, 21.083], [5.774, 1.683, 24.694], [7.043, 9.78, 17.221], [2.278, 6.931, 24.684], [2.309, 6.74, 19.821], [5.779, 6.934, 24.686], [4.028, 5.638, 24.314], [8.05, 4.099, 18.818], [4.026, 4.165, 22.926], [9.277, 9.737, 24.746], [9.281, 1.681, 24.694], [6.034, 0.874, 17.946], [9.393, 8.26, 21.155], [9.983, 1.745, 12.679], [2.277, 1.678, 24.697], [2.78, 1.279, 17.868], [5.777, 4.493, 24.74], [4.09, 3.325, 20.357], [8.774, 8.497, 18.848], [6.329, 0.004, 19.923], [2.277, 3.048, 23.221], [0.529, 6.89, 22.731], [4.029, 6.891, 22.731], [2.282, 9.736, 24.741], [5.354, 4.05, 14.943], [9.282, 6.932, 24.688], [9.555, 0.509, 20.371], [4.32, 10.153, 18.259], [0.529, 1.638, 22.739], [0.884, 5.354, 19.527], [8.264, 5.591, 20.036], [9.277, 3.05, 23.22], [4.902, 6.069, 18.278], [4.026, 1.639, 22.739], [5.782, 8.302, 23.212], [9.095, 2.913, 21.012], [4.031, 0.386, 24.321], [4.034, 9.418, 22.928], [4.034, 7.762, 19.204], [7.697, 1.409, 20.723], [0.529, 4.165, 22.929], [1.236, 4.472, 17.872], [1.36, 8.315, 13.11], [6.542, 7.802, 12.0], [7.121, 6.06, 14.509], [5.261, 5.892, 14.576], [5.865, 1.713, 16.121], [10.076, 3.24, 18.667], [4.609, 9.416, 20.119], [8.332, 7.632, 16.335], [3.584, 9.248, 15.016], [0.3, 7.919, 14.586], [9.793, 1.215, 16.471], [8.273, 4.713, 16.902], [3.36, 2.956, 16.554], [3.86, 5.288, 20.063], [8.075, 1.401, 12.217], [1.944, 8.386, 20.997], [6.614, 7.382, 18.482], [4.363, 2.312, 15.133], [8.873, 5.919, 15.602], [10.089, 9.87, 16.622], [2.99, 7.58, 13.818], [1.032, 8.11, 18.673], [2.169, 9.964, 13.835]]}, "structure_after_r2SCAN": {"cell_angstrom": [10.5, 10.5, 30.0], "elements": "O O O Si O Si O Si O O O Si Si O Si O Si O O Si O O O Si Si O O O Si Si O Si O Si O Si O Si O Si O O Si O Si O O O O Si O O O O O O O O O O Si O Si O Si O O O O O Si O O O O O Hf O Hf Hf Hf Hf O O O O Hf O O Hf O O Hf O O Hf O O Hf O O O Hf O O O O Hf O Hf Hf O O O Hf O Hf O Hf O Hf O O Hf O O O O O O O O O O Hf Hf O Hf O Hf O O Hf O Te Te O O Te O O Te O Te O Te O O O O O O Te Te O O O O", "tags": "000101100101110000010110110111000110101010011011010010101100001101010001111121112211212122222212221121112121221222111212111222212112112122122112111111111111111111111111", "positions_angstrom": [[5.747, 2.725, 7.598], [1.735, 3.892, 5.629], [0.318, 4.396, 7.775], [6.259, 3.088, 9.077], [6.294, 5.914, 7.458], [4.97, 3.989, 11.535], [1.67, 4.002, 10.016], [0.259, 4.372, 6.148], [9.318, 0.576, 5.367], [9.234, 3.62, 12.286], [5.131, 6.697, 5.362], [6.979, 8.918, 17.676], [0.657, 5.0, 9.223], [1.279, 2.564, 12.238], [8.843, 1.992, 6.027], [10.344, 5.91, 5.745], [7.461, 5.685, 8.56], [9.013, 8.357, 6.007], [1.593, 8.544, 7.731], [6.596, 9.134, 10.981], [6.5, 4.325, 5.407], [5.654, 8.884, 9.686], [10.191, 10.17, 12.256], [5.953, 2.95, 6.008], [1.506, 8.056, 9.263], [8.571, 6.123, 12.15], [3.918, 0.04, 8.594], [9.787, 5.099, 10.094], [9.717, 5.016, 11.724], [4.226, 8.951, 8.947], [9.634, 3.344, 5.538], [9.035, 6.769, 6.209], [1.346, 0.962, 8.4], [1.826, 3.952, 11.647], [5.554, 2.596, 12.168], [6.416, 5.857, 5.828], [0.283, 8.715, 10.115], [2.049, 9.017, 6.249], [6.698, 1.801, 9.944], [10.226, 0.905, 8.43], [7.149, 6.424, 9.943], [4.352, 7.884, 7.7], [3.193, 3.701, 6.357], [1.342, 6.461, 9.186], [7.056, 6.361, 11.558], [0.735, 9.336, 5.391], [2.969, 8.447, 9.887], [5.924, 5.253, 11.988], [9.304, 1.963, 7.596], [6.588, 1.466, 11.552], [8.743, 6.346, 7.782], [9.842, 10.011, 7.704], [0.816, 5.193, 12.189], [4.4, 3.028, 5.444], [8.183, 9.278, 10.6], [3.531, 5.275, 6.838], [5.082, 3.854, 9.916], [3.418, 4.234, 11.989], [7.236, 1.981, 5.692], [2.794, 10.474, 6.356], [9.833, 9.723, 6.104], [7.792, 6.409, 5.254], [9.72, 9.784, 10.751], [5.981, 10.453, 11.693], [3.943, 6.858, 6.464], [9.821, 0.757, 9.993], [7.516, 4.09, 8.877], [4.625, 6.821, 16.438], [2.828, 7.73, 5.651], [3.059, 2.506, 7.479], [2.815, 0.906, 7.709], [2.973, 1.086, 16.094], [2.249, 6.642, 18.02], [1.951, 3.568, 21.209], [1.67, 3.736, 18.847], [0.55, 2.218, 16.93], [0.228, 6.306, 24.382], [9.836, 1.692, 14.585], [0.125, 3.006, 20.343], [-0.504, 8.948, 17.308], [1.979, 8.97, 23.277], [7.227, 6.306, 24.382], [7.088, 2.672, 18.853], [1.409, 9.679, 16.992], [7.229, 7.558, 22.798], [1.118, 1.256, 19.618], [8.977, 8.969, 23.28], [5.558, 8.85, 21.076], [7.226, 4.834, 22.994], [5.474, 3.719, 23.284], [0.227, 10.085, 22.994], [8.976, 5.158, 24.809], [7.229, 1.054, 24.388], [7.225, 2.308, 22.806], [4.012, 2.674, 18.928], [0.228, 1.053, 24.388], [5.482, 10.407, 24.809], [1.977, 5.156, 24.812], [0.111, 10.158, 20.615], [5.497, 5.091, 18.931], [7.23, 10.087, 22.991], [9.741, 6.944, 17.226], [7.403, 8.085, 20.478], [5.622, 3.468, 21.157], [5.472, 2.35, 24.76], [6.29, 10.295, 17.287], [1.976, 7.598, 24.75], [1.827, 7.402, 19.984], [5.477, 7.601, 24.752], [3.726, 6.306, 24.38], [7.573, 4.709, 19.028], [3.724, 4.833, 22.992], [8.975, 10.405, 24.812], [8.979, 2.348, 24.76], [5.572, 1.52, 18.07], [9.006, 9.045, 21.182], [9.916, 1.774, 12.65], [1.975, 2.346, 24.763], [2.3, 1.917, 17.966], [5.475, 5.16, 24.806], [3.817, 4.005, 20.431], [8.258, 9.017, 18.694], [5.934, 0.647, 20.02], [1.975, 3.716, 23.287], [0.227, 7.558, 22.797], [3.728, 7.559, 22.797], [1.98, 10.404, 24.807], [4.785, 4.546, 14.748], [8.98, 7.599, 24.754], [9.238, 1.233, 20.536], [3.844, 10.792, 18.412], [0.227, 2.306, 22.805], [0.445, 5.955, 19.688], [7.833, 6.267, 20.154], [8.975, 3.718, 23.286], [4.398, 6.653, 18.448], [3.724, 2.307, 22.805], [5.48, 8.97, 23.278], [8.705, 3.626, 21.04], [3.73, 1.053, 24.387], [3.732, 10.086, 22.994], [3.576, 8.415, 19.324], [7.359, 2.011, 20.803], [0.227, 4.833, 22.995], [0.728, 5.196, 17.964], [0.793, 8.544, 13.776], [6.506, 7.836, 11.972], [6.734, 6.451, 14.585], [4.864, 6.41, 14.639], [5.426, 2.336, 16.226], [9.622, 3.98, 18.69], [4.182, 10.05, 20.241], [7.654, 8.23, 16.333], [2.835, 9.619, 15.781], [-0.476, 8.641, 15.101], [9.319, 2.003, 16.362], [7.596, 5.34, 17.099], [2.911, 3.544, 16.56], [3.362, 5.955, 20.194], [8.0, 1.388, 12.253], [1.807, 9.111, 21.173], [6.068, 7.912, 18.585], [3.914, 2.796, 15.198], [8.355, 6.485, 15.837], [9.142, 10.759, 16.928], [2.138, 7.787, 14.918], [0.378, 8.814, 19.142], [1.782, 10.168, 14.185]]}, "run_times": ["melt and quench of 2 cells with the learned potential PET-MAD, 64 runs (168 atoms): 2,813 to 6,024 s each on 4 vCPUs (AMD EPYC, Intel Xeon).", "r²SCAN relaxation, 128 runs (168 atoms): 122 to 810 s each on 16 vCPUs (AMD EPYC, Intel Xeon).", "HSE06 single point, 4 runs (168 atoms): 427 to 714 s each on 16 vCPUs (AMD EPYC, Intel Xeon)."]}